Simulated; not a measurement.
{"formula": "YNbPt2Sn2", "space_group": "Pmn2_1", "property": "Seebeck coefficient against doping and temperature", "of": {"carriers": "holes"}, "method": {"name": "Boltzmann equation at a constant relaxation time, on HSE06's bands with spin–orbit coupling, as our own script fitted them to its levels and r²SCAN's", "program": "The DFT code and BoltzTraP2 26.3.1", "known_error": "In our tests on 16 doped crystals with gaps under 1 eV in r²SCAN, it missed 66 measured coefficients by 20 μV/K in the median, and nine in ten by under 70. Our checks add no k-points between the lines that a note describes, so a value can occasionally be off by several times what they show, above all where many bands cross near an edge, as in a supercell."}, "notes": ["In an intermetallic compound of a transition metal, HSE06 can make the gap far too wide.", "Each mass is that of one parabolic band with as many holes and the same conductivity or Seebeck coefficient. Those are of the holes alone, and count the undoped crystal's own among them.", "While one sign of carrier conducts, the coefficient depends on how the relaxation time changes with energy, and not on its length. The second set of values has scattering in proportion to the density of states, which in doped crystals missed measurements by more, nearly always falling short, and sometimes had the wrong sign.", "The highest power factor is sought among the dopings of 10¹⁷ to 10²¹ per cm³ that give the coefficient the carriers' own sign, and leave the Fermi level within 0.5 eV of the gap.", "Doping only moves the Fermi level in the static crystal's bands, which is crude at 10²¹ per cm³. Phonon drag and polarons are left out, and whether the crystal can be so doped or so heated isn't calculated.", "The remaining notes are on the crystal's structure and ground state.", "In an intermetallic compound, boride, carbide or silicide of a transition metal, the gap in r²SCAN can be too wide as well as too narrow."], "caution": "Some of these results are doubtful; see the notes after them.", "structure": {"cell": {"a": 4.521, "b": 9.077, "c": 6.426}, "sites": [["Y", "2a", 0, 0.1232, 0], ["Nb", "2a", 0, 0.6225, 0.0083], ["Pt", "2a", 0, 0.3892, 0.2689], ["Pt", "2a", 0, 0.8545, 0.2358], ["Sn", "2a", 0, 0.1292, 0.4931], ["Sn", "2a", 0, 0.6243, 0.5191]], "relaxed_in": "r²SCAN", "starting_structure": "a calculated one from the Open Quantum Materials Database"}, "values": {"net_doping_per_cm3": [1e+18, 1e+19, 1e+20, 1e+21], "seebeck_coefficient_microvolt_per_K": {"300 K": [550, 352, 161, 36], "600 K": [623, 426, 230, 76], "900 K": [304, 469, 282, 115]}, "seebeck_coefficient_with_scattering_by_density_of_states_microvolt_per_K": {"300 K": [512, 316, 137, 1], "600 K": [586, 389, 194, 20], "900 K": [299, 421, 231, 48]}, "seebeck_coefficient_by_axis_microvolt_per_K": {"a": {"300 K": [550, 352, 159, 22], "600 K": [616, 418, 221, 66], "900 K": [409, 463, 273, 113]}, "b": {"300 K": [546, 355, 222, 89], "600 K": [731, 537, 345, 129], "900 K": [81, 547, 368, 153]}, "c": {"300 K": [550, 353, 163, 46], "600 K": [630, 433, 239, 81], "900 K": [158, 468, 286, 108]}}, "conductivity_over_relaxation_time_1e18_per_ohm_m_s": {"300 K": [0.027, 0.27, 2.6, 17], "600 K": [0.023, 0.23, 2.2, 16], "900 K": [0.034, 0.19, 1.9, 14]}, "conductivity_over_relaxation_time_by_axis_1e18_per_ohm_m_s": {"a": {"300 K": [0.058, 0.58, 5.5, 30], "600 K": [0.048, 0.47, 4.5, 28], "900 K": [0.061, 0.38, 3.7, 26]}, "b": {"300 K": [0.0014, 0.014, 0.12, 4.4], "600 K": [0.002, 0.02, 0.22, 4.2], "900 K": [0.0067, 0.028, 0.29, 3.7]}, "c": {"300 K": [0.022, 0.22, 2.1, 16], "600 K": [0.019, 0.19, 1.9, 15], "900 K": [0.034, 0.17, 1.6, 13]}}, "undoped_seebeck_coefficient_microvolt_per_K": {"600 K": -90, "900 K": -83}, "undoped_seebeck_coefficient_with_scattering_by_density_of_states_microvolt_per_K": {"600 K": -121, "900 K": -43}, "undoped_seebeck_coefficient_by_axis_microvolt_per_K": {"a": {"600 K": 179, "900 K": 87}, "b": {"600 K": -656, "900 K": -325}, "c": {"600 K": -326, "900 K": -257}}, "undoped_conductivity_over_relaxation_time_1e18_per_ohm_m_s": {"600 K": 0.00083, "900 K": 0.029}, "undoped_conductivity_over_relaxation_time_by_axis_1e18_per_ohm_m_s": {"a": {"600 K": 0.0013, "900 K": 0.046}, "b": {"600 K": 0.00023, "900 K": 0.0078}, "c": {"600 K": 0.00094, "900 K": 0.034}}, "undoped_carriers_of_each_sign_per_cm3": {"600 K": 1.7e+16, "900 K": 6.9e+17}, "fermi_level_below_the_valence_band_top_eV": {"300 K": [-0.1, -0.04, 0.03, 0.22], "600 K": [-0.26, -0.14, -0.01, 0.2], "900 K": [-0.42, -0.26, -0.07, 0.17]}, "conductivity_mass_in_electron_masses": {"300 K": [1.0, 1.0, 1.1, 1.7], "600 K": [1.2, 1.2, 1.3, 1.8], "900 K": [1.5, 1.5, 1.5, 2.0]}, "seebeck_mass_in_electron_masses": {"300 K": [1.5, 1.5, 1.5, 1.2], "600 K": [1.4, 1.4, 1.3, 1.3], "900 K": [1.4, 1.4, 1.4, 1.4]}, "highest_power_factor_over_relaxation_time_1e10_W_per_m_K2_s": {"300 K": 6.6, "600 K": 13, "900 K": 20}, "doping_at_that_power_factor_per_cm3": {"300 K": 9e+19, "600 K": 2e+20, "900 K": 5e+20}, "seebeck_coefficient_at_that_power_factor_microvolt_per_K": {"300 K": 167, "600 K": 169, "900 K": 162}, "gap_of_these_bands_eV": 0.93}, "ground_state": {"method": "r²SCAN", "program": "dft", "energy_above_hull_meV_per_atom": 0, "magnetic_order": "none"}, "notes_on_the_results": {"notes": ["The bands are r²SCAN's, corrected by a fit to HSE06's own levels at 38 k-points. Near the edges the fit misses a point that is left out of it by about 8 meV, on average.", "The bands have a gap of 0.93 eV, against a gap of 0.64 eV in r²SCAN with spin–orbit coupling. HSE06 was made self-consistent on a thin k-mesh, which can widen a narrow gap by about 0.05 eV.", "Within 0.3 eV of their top, the valence bands have maxima at Γ (one valley) and at Γ (one valley, 0.18 eV lower).", "The sums count the calculated bands' states within 1.2 eV of the band edges, with BoltzTraP2's limit on the Fermi function's argument (fd._FD_XMAX) set to 60. For the second set, our script finds the mean squared velocity at each energy in bins of 0.005 meV, on up to eight randomly shifted k-meshes.", "BoltzTraP2 interpolated the bands from 774 k-points that symmetry leaves distinct, and misses further points near the edges by about 1 meV. The crystal's lattice planes lie up to 9.1 Å apart, so each k-point near a band edge was put on a line of 16 across the zone, at right angles to those planes. As a check, the sums were repeated with lines of half as many, and with a Fourier series that is smoother from one line to the next, each time with other random shifts. That changes the given tables of Seebeck coefficients and conductivities by 3% or less, with a coefficient's size taken as at least 86 μV/K and at most 500.", "The undoped crystal's own electrons and holes change the coefficient by 10 μV/K or more up to 10¹⁸ per cm³ at 900 K, and the second set's often at heavier doping and lower temperature too. Those values hang on the gap, and on giving electrons and holes the same relaxation time.", "The undoped values hang on the gap, and the coefficient above all on the assumption that electrons and holes have the same relaxation time. At 600 K they hold only for a perfect crystal, since a real one's defects can outnumber so few carriers. At 300 K so few carriers cross the gap that they aren't given.", "The values without an axis are for grains of all orientations side by side. It can conduct under 5% as well along b as it does at best, so the coefficient there is of little use, and a few carriers of the other sign can set it."]}, "run_times": {"this_property": ["r²SCAN+SOC single point with band energies, 8 runs (12 atoms, 80 k-points): from 21 s (bands at 8 k-points) to 55 s (bands at 50 k-points) on 16 vCPUs (AMD EPYC), summing to 5.2 min.", "Gaussian-process model of a hybrid's correction to the bands, 3 runs: 2 to 3 s each on 4 vCPUs (Intel Xeon), summing to 7 s.", "HSE06+SOC single point with band energies, 3 runs (12 atoms, 18 k-points, light settings): from 96 s (bands at 9 k-points) to 1.8 min (bands at 12 k-points) on 32 vCPUs (AMD EPYC), summing to 5.0 min.", "r²SCAN+SOC single point with band energies, 7 runs (12 atoms, 80 k-points): from 79 s to 3.5 min (both of those: bands at 79 k-points) on 16 vCPUs (Intel Xeon), summing to 16 min.", "BoltzTraP2, band interpolation and Boltzmann transport, 3 runs (12 atoms, 28 bands): from 29 s (413 irreducible k-points) to 35 s (774 irreducible k-points) on 4 vCPUs (AMD EPYC), summing to 95 s.", "BoltzTraP2, band interpolation and search for valleys (12 atoms, 28 bands, 224 irreducible k-points): 5 s on 4 vCPUs (AMD EPYC).", "Together these used 8.4 vCPU-hours."]}}